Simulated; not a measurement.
{"material": "BaSnO₃/SrZr₀.₂₅Hf₀.₇₅O₃ on BaSnO₃(001)", "family": "junctions of perovskite oxides", "design": {"substrate": "BaSnO3", "face": "001", "first": "BaSnO3", "second": "SrZr0.25Hf0.75O3"}, "junction": "BaSnO₃/SrZr₀.₂₅Hf₀.₇₅O₃ on BaSnO₃(001)", "structure": "perovskite", "substrate": "BaSnO₃", "face": "(001)", "method": {"program": "dft", "version": "0.2.0 for most permittivities and relaxations of superlattices", "settings": "PAW at 520 eV. Each layer is relaxed in r²SCAN as a strained bulk crystal. Its band edges are those of a dielectric-dependent hybrid, which is PBE0 with its share of exact exchange set once to the inverse of the layer's electronic permittivity in r²SCAN. r²SCAN adds the shifts from a finer k-mesh and from spin–orbit coupling. The potentials at the atoms of an r²SCAN superlattice line up the two layers, whose middles are held while the interfaces relax, and the barriers are the mean of its two interfaces'."}, "check_against_measurements": {"summary": "The barrier for holes was compared with five measured junctions (Schafranek et al., 2011; Treske et al., 2015; Baniecki et al., 2017; Kim et al., 2019; Hoffmann et al., 2026), which are too few for a verdict. Two of the five are photoemission values that their authors think 0.3 and 0.4 eV too small, and two more junctions were left out since laboratories disagree. Its mean error was 0.58 eV in a value, more than the measured values' mean size of 0.34 eV, and 0.43 eV in a change between two junctions, which beats predicting no change (0.73 eV) only through one of the five. Two barriers calculated as 1.1 eV were measured as 0.16 and 0.30 eV, and one calculated as −0.54 eV as 0.15 eV. HSE06, which hadn't been chosen beforehand, did better on the same five, with 0.37 eV in a value and 0.16 eV in a change. The barrier for electrons did worse than predicting no change, with a mean error of 1.2 eV on six junctions, whose values were derived from valence offsets and gaps, or from tunnelling fits that their authors call underestimates (Kim et al., 2017 and 2019; Cho et al., 2021). Alloys and the gaps are unchecked.", "properties": {"barrier for holes": {"bar": "missed, with too few cases, an error in a change of 0.43 eV, against a bar of 0.35 and 0.73 for predicting no change, and an error in a value of 0.58 eV, against a bar of 0.17", "least_change_taken_as_resolved": "0.75 eV"}}, "failed": {"barrier for electrons": "an error in a change of 0.83 eV, against a bar of 0.13 and 0.27 for predicting no change"}}, "warnings": "An alloy is one small ordered cell, the interfaces are undoped, and the atoms don't vibrate. Whether a layer could be grown, or would relax its strain, separate or take another structure, is untested. Each bulk layer keeps a centre of inversion, so a ferroelectric is calculated unpolarised. The superlattice's free planes can polarise. In five junctions with a titanate, barring their moves in the plane changed the r²SCAN line-up by up to 0.05 eV. Relaxed in the DFT code's r²SCAN, eleven alloys' lattice constants lay from 0.1% below to 0.8% above the interpolated ones, so an alloy's strains can be out by that much. Two B cations in equal amounts are in rock-salt order, whose gap may be far from a random alloy's. The layers share an AO plane at one interface and a BO₂ plane at the other, and the barriers are the mean of the two. Those planes leave no charge even where the cations' valences differ, so any electron gas is left out.", "definitions": "The barrier for electrons is the second layer's conduction edge less the first's, and that for holes is the first's valence edge less the second's. Of the four methods, the last is the result, and the only one that the check against measurements speaks of. The substrate only sets the lattice in the plane. Strain is positive under tension, against a lattice that in an alloy is interpolated linearly between calculated ones.", "barriers_from_the_first_layer_into_the_second_eV": {"r²SCAN": {"electrons": 2.972, "holes": 0.018}, "HSE06": {"electrons": 3.175, "holes": -0.092}, "dielectric-dependent hybrid": {"electrons": 3.261, "holes": 0.003}, "that hybrid with spin–orbit coupling": {"electrons": 3.225, "holes": -0.023}}, "calculated_alignment": "between straddling and staggered, as one barrier is under 0.1 eV", "layers": [{"material": "BaSnO₃", "is_an_ordered_model_of_an_alloy": false, "strains_along_the_cell_vectors_in_the_plane_percent": [0.0, 0.0], "principal_strains_in_the_plane_percent": [0.0, 0.0], "strain_along_the_growth_percent": 0.01, "mean_bonds_A": {"Sn–O": 2.066}, "mean_B_O_B_angles_degrees": {"in the plane": 180.0, "across the plane": 180.0}, "electronic_permittivity_r2scan": 4.35, "share_of_exact_exchange": 0.23, "orbitals_of_the_edges_r2scan": {"valence": {"O 2p": 1.0}, "conduction": {"O 2s": 0.264, "Sn 5s": 0.685, "Ba 5s": 0.006, "Ba 6s": 0.045}}, "gap_eV": {"r²SCAN": 1.566, "HSE06": 2.514, "dielectric-dependent hybrid": 3.029, "that hybrid with spin–orbit coupling": 3.031}, "structure_before_relaxing_A": {"symbols": ["O", "O", "O", "O", "O", "O", "O", "O", "O", "O", "O", "O", "Sn", "Sn", "Sn", "Sn", "Ba", "Ba", "Ba", "Ba"], "cell": [[5.842, 0.0, 0.0], [0.0, 5.842, 0.0], [0.0, 0.0, 8.262]], "positions": [[1.31445, 1.60655, -0.206546], [4.23545, 1.31445, 0.206546], [1.60655, 4.52755, -0.206546], [4.52755, 4.23545, 0.206546], [0.292106, 0.0, 2.0655], [2.628894, 2.921, 2.0655], [1.31445, 1.60655, 4.337546], [4.23545, 1.31445, 3.924454], [1.60655, 4.52755, 4.337546], [4.52755, 4.23545, 3.924454], [-0.292106, 0.0, 6.1965], [3.213106, 2.921, 6.1965], [0.0, 0.0, 0.0], [2.921, 2.921, 0.0], [0.0, 0.0, 4.131], [2.921, 2.921, 4.131], [2.921, 0.0, 2.0655], [0.0, 2.921, 2.0655], [2.921, 0.0, 6.1965], [0.0, 2.921, 6.1965]]}, "structure_after_relaxing_A": {"symbols": ["O", "O", "O", "O", "O", "O", "O", "O", "O", "O", "O", "O", "Sn", "Sn", "Sn", "Sn", "Ba", "Ba", "Ba", "Ba"], "cell": [[5.842, 0.0, 0.0], [0.0, 5.842, 0.0], [0.0, 0.0, 8.262715]], "positions": [[1.460458, 1.460565, 8.26254], [4.381458, 1.460435, 0.000175], [1.460542, 4.381565, 8.26254], [4.381542, 4.381435, 0.000175], [0.000294, 3.1e-05, 2.065679], [2.920706, 2.921031, 2.065679], [1.460458, 1.460565, 4.131533], [4.381458, 1.460435, 4.131183], [1.460542, 4.381565, 4.131533], [4.381542, 4.381435, 4.131183], [5.841706, -3.1e-05, 6.197037], [2.921294, 2.920969, 6.197037], [0.0, 0.0, 0.0], [2.921, 2.921, 0.0], [0.0, 0.0, 4.131358], [2.921, 2.921, 4.131358], [2.921014, 0.000143, 2.065679], [-1.4e-05, 2.921143, 2.065679], [2.920986, -0.000143, 6.197037], [1.4e-05, 2.920857, 6.197037]]}}, {"material": "SrZr₀.₂₅Hf₀.₇₅O₃", "is_an_ordered_model_of_an_alloy": true, "strains_along_the_cell_vectors_in_the_plane_percent": [0.93, 0.93], "principal_strains_in_the_plane_percent": [0.93, 0.93], "strain_along_the_growth_percent": -0.65, "mean_bonds_A": {"Zr–O": 2.104, "Hf–O": 2.091}, "mean_B_O_B_angles_degrees": {"in the plane": 158.8, "across the plane": 155.8}, "electronic_permittivity_r2scan": 4.12, "share_of_exact_exchange": 0.243, "orbitals_of_the_edges_r2scan": {"valence": {"O 2p": 0.988}, "conduction": {"O 2p": 0.019, "Zr 4d": 0.496, "Hf 5d": 0.476, "Sr 5s": 0.006}}, "gap_eV": {"r²SCAN": 4.556, "HSE06": 5.597, "dielectric-dependent hybrid": 6.293, "that hybrid with spin–orbit coupling": 6.233}, "structure_before_relaxing_A": {"symbols": ["O", "O", "O", "O", "O", "O", "O", "O", "O", "O", "O", "O", "Zr", "Hf", "Hf", "Hf", "Sr", "Sr", "Sr", "Sr"], "cell": [[5.842, 0.0, 0.0], [0.0, 5.842, 0.0], [0.0, 0.0, 8.139521]], "positions": [[1.31445, 1.60655, -0.2035], [4.23545, 1.31445, 0.2035], [1.60655, 4.52755, -0.2035], [4.52755, 4.23545, 0.2035], [0.292083, 0.0, 2.03488], [2.628917, 2.921, 2.03488], [1.31445, 1.60655, 4.27326], [4.23545, 1.31445, 3.866261], [1.60655, 4.52755, 4.27326], [4.52755, 4.23545, 3.866261], [-0.292083, 0.0, 6.104641], [3.213083, 2.921, 6.104641], [0.0, 0.0, 0.0], [2.921, 2.921, 0.0], [0.0, 0.0, 4.069761], [2.921, 2.921, 4.069761], [2.921, 0.0, 2.03488], [0.0, 2.921, 2.03488], [2.921, 0.0, 6.104641], [0.0, 2.921, 6.104641]]}, "structure_after_relaxing_A": {"symbols": ["O", "O", "O", "O", "O", "O", "O", "O", "O", "O", "O", "O", "Zr", "Hf", "Hf", "Hf", "Sr", "Sr", "Sr", "Sr"], "cell": [[5.842, 0.0, 0.0], [0.0, 5.842, 0.0], [-0.001123, -0.001614, 8.131698]], "positions": [[1.290891, 1.640462, 7.820479], [4.200119, 1.289758, 0.30879], [1.640758, 4.550628, 7.822908], [4.549986, 4.199925, 0.311218], [0.428188, 0.092929, 2.041246], [2.497173, 3.008724, 2.03412], [1.304907, 1.616024, 4.374528], [4.226317, 1.303909, 3.760066], [1.614561, 4.536478, 4.371631], [4.53597, 4.224362, 3.757169], [5.41269, -0.094543, 6.090452], [3.343704, 2.831662, 6.097578], [-0.0, -0.0, -0.0], [2.921, 2.921, -0.0], [-0.000561, -0.000807, 4.065849], [2.920439, 2.920193, 4.065849], [2.954681, -0.147554, 2.037951], [-0.033594, 2.774646, 2.038609], [2.886196, 0.14594, 6.093747], [0.032471, 3.06574, 6.093088]]}}], "superlattice": {"thicknesses_A": {"BaSnO₃": 22.7, "SrZr₀.₂₅Hf₀.₇₅O₃": 26.4}, "atoms_held": [1, 3, 6, 8, 11, 14, 17, 20, 23, 26, 29, 31, 34, 36, 39, 42, 45, 48, 51, 53, 56, 59, 63, 66, 70, 73, 76, 79, 82, 85, 89, 92, 95, 98, 102, 105, 108, 111, 115, 118], "structure_before_relaxing_A": {"symbols": ["O", "O", "O", "O", "O", "O", "O", "O", "O", "O", "O", "O", "O", "O", "O", "O", "O", "O", "O", "O", "O", "O", "O", "O", "O", "O", "O", "O", "O", "O", "O", "O", "O", "Sn", "Sn", "Sn", "Sn", "Sn", "Sn", "Sn", "Sn", "Sn", "Sn", "Sn", "Ba", "Ba", "Ba", "Ba", "Ba", "Ba", "Ba", "Ba", "Ba", "Ba", "Ba", "O", "O", "O", "O", "O", "O", "O", "O", "O", "O", "O", "O", "O", "O", "O", "O", "O", "O", "O", "O", "O", "O", "O", "O", "O", "O", "O", "O", "O", "O", "O", "O", "O", "O", "O", "O", "O", "O", "O", "Zr", "Zr", "Zr", "Hf", "Hf", "Hf", "Hf", "Hf", "Hf", "Hf", "Hf", "Hf", "Hf", "Sr", "Sr", "Sr", "Sr", "Sr", "Sr", "Sr", "Sr", "Sr", "Sr", "Sr", "Sr", "Sr"], "cell": [[5.842, 0.0, 0.0], [0.0, 5.842, 0.0], [-0.00365, -0.005246, 49.150485]], "positions": [[1.456808, 1.455319, 49.150309], [1.460458, 1.460565, 8.26254], [1.460458, 1.460565, 16.525255], [4.381458, 1.460435, 8.26289], [4.381458, 1.460435, 16.525605], [1.456892, 4.37632, 49.150309], [1.460542, 4.381565, 8.26254], [1.460542, 4.381565, 16.525255], [4.381542, 4.381435, 8.26289], [4.381542, 4.381435, 16.525605], [0.000294, 3.1e-05, 2.065679], [0.000294, 3.1e-05, 10.328394], [0.000294, 3.1e-05, 18.591109], [2.920706, 2.921031, 2.065679], [2.920706, 2.921031, 10.328394], [2.920706, 2.921031, 18.591109], [1.460458, 1.460565, 4.131533], [1.460458, 1.460565, 12.394248], [1.460458, 1.460565, 20.656963], [4.381458, 1.460435, 4.131183], [4.381458, 1.460435, 12.393898], [4.381458, 1.460435, 20.656613], [1.460542, 4.381565, 4.131533], [1.460542, 4.381565, 12.394248], [1.460542, 4.381565, 20.656963], [4.381542, 4.381435, 4.131183], [4.381542, 4.381435, 12.393898], [4.381542, 4.381435, 20.656613], [-0.000294, -3.1e-05, 6.197037], [-0.000294, -3.1e-05, 14.459752], [2.921294, 2.920969, 6.197037], [2.921294, 2.920969, 14.459752], [2.921294, 2.920969, 22.722467], [-0.0, 0.0, -0.0], [-0.0, 0.0, 8.262715], [-0.0, 0.0, 16.52543], [2.921, 2.921, 8.262715], [2.921, 2.921, 16.52543], [-0.0, 0.0, 4.131358], [-0.0, 0.0, 12.394073], [-0.0, 0.0, 20.656788], [2.921, 2.921, 4.131358], [2.921, 2.921, 12.394073], [2.921, 2.921, 20.656788], [2.921014, 0.000143, 2.065679], [2.921014, 0.000143, 10.328394], [2.921014, 0.000143, 18.591109], [-1.4e-05, 2.921143, 2.065679], [-1.4e-05, 2.921143, 10.328394], [-1.4e-05, 2.921143, 18.591109], [2.920986, -0.000143, 6.197037], [2.920986, -0.000143, 14.459752], [1.4e-05, 2.920857, 6.197037], [1.4e-05, 2.920857, 14.459752], [1.4e-05, 2.920857, 22.722467], [1.291733, 1.641672, 24.444172], [1.29061, 1.640058, 32.57587], [1.289487, 1.638444, 40.707568], [4.199838, 1.289354, 25.064181], [4.198715, 1.28774, 33.195879], [4.197592, 1.286126, 41.327577], [4.200119, 1.289758, 0.30879], [1.6416, 4.551838, 24.446601], [1.640477, 4.550224, 32.578299], [1.639354, 4.54861, 40.709997], [4.549705, 4.199521, 25.066609], [4.548582, 4.197907, 33.198307], [4.547459, 4.196293, 41.330005], [4.549986, 4.199925, 0.311218], [0.427907, 0.092525, 26.796637], [0.426784, 0.090911, 34.928335], [0.425661, 0.089297, 43.060033], [2.496892, 3.00832, 26.789511], [2.495769, 3.006706, 34.921209], [2.494646, 3.005092, 43.052907], [1.304626, 1.61562, 29.129919], [1.303503, 1.614006, 37.261617], [1.30238, 1.612392, 45.393315], [4.226036, 1.303505, 28.515457], [4.224913, 1.301891, 36.647155], [4.22379, 1.300277, 44.778853], [1.61428, 4.536074, 29.127022], [1.613157, 4.53446, 37.25872], [1.612034, 4.532846, 45.390418], [4.535689, 4.223958, 28.51256], [4.534566, 4.222344, 36.644258], [4.533443, 4.22073, 44.775956], [5.413532, 5.748667, 22.714145], [5.412409, 5.747053, 30.845843], [5.411286, 5.745439, 38.977541], [5.410163, 5.743825, 47.109239], [3.343423, 2.831258, 30.852969], [3.3423, 2.829644, 38.984667], [3.341177, 2.82803, 47.116365], [-0.000281, -0.000404, 24.755391], [-0.001404, -0.002018, 32.887089], [-0.002527, -0.003632, 41.018787], [2.920719, 2.920596, 24.755391], [2.919596, 2.918982, 32.887089], [2.918473, 2.917368, 41.018787], [2.921, 2.921, 0.0], [-0.000842, -0.001211, 28.82124], [-0.001965, -0.002825, 36.952938], [-0.003088, -0.004439, 45.084636], [2.920158, 2.919789, 28.82124], [2.919035, 2.918175, 36.952938], [2.917912, 2.916561, 45.084636], [2.9544, 5.694042, 26.793342], [2.953277, 5.692428, 34.92504], [2.952154, 5.690814, 43.056738], [5.808125, 2.774242, 26.794], [5.807002, 2.772628, 34.925698], [5.805879, 2.771014, 43.057396], [2.887038, 0.14715, 22.71744], [2.885915, 0.145536, 30.849138], [2.884792, 0.143922, 38.980836], [2.883669, 0.142308, 47.112534], [0.03219, 3.065336, 30.848479], [0.031067, 3.063722, 38.980177], [0.029944, 3.062108, 47.111875]]}, "structure_after_relaxing_A": {"symbols": ["O", "O", "O", "O", "O", "O", "O", "O", "O", "O", "O", "O", "O", "O", "O", "O", "O", "O", "O", "O", "O", "O", "O", "O", "O", "O", "O", "O", "O", "O", "O", "O", "O", "Sn", "Sn", "Sn", "Sn", "Sn", "Sn", "Sn", "Sn", "Sn", "Sn", "Sn", "Ba", "Ba", "Ba", "Ba", "Ba", "Ba", "Ba", "Ba", "Ba", "Ba", "Ba", "O", "O", "O", "O", "O", "O", "O", "O", "O", "O", "O", "O", "O", "O", "O", "O", "O", "O", "O", "O", "O", "O", "O", "O", "O", "O", "O", "O", "O", "O", "O", "O", "O", "O", "O", "O", "O", "O", "O", "Zr", "Zr", "Zr", "Hf", "Hf", "Hf", "Hf", "Hf", "Hf", "Hf", "Hf", "Hf", "Hf", "Sr", "Sr", "Sr", "Sr", "Sr", "Sr", "Sr", "Sr", "Sr", "Sr", "Sr", "Sr", "Sr"], "cell": [[5.842, 0.0, 0.0], [0.0, 5.842, 0.0], [-0.00365, -0.005246, 49.150485]], "positions": [[1.403996, 1.495855, 48.943302], [1.460458, 1.460565, 8.26254], [1.450322, 1.469991, 16.500818], [4.381458, 1.460435, 8.26289], [4.375775, 1.456257, 16.558731], [1.487819, 4.425368, 48.944166], [1.460542, 4.381565, 8.26254], [1.466602, 4.389027, 16.485605], [4.381542, 4.381435, 8.26289], [4.388797, 4.373646, 16.5479], [0.137897, 0.001094, 2.062672], [0.000294, 3.1e-05, 10.328394], [0.082111, -0.021916, 18.586141], [2.801126, 2.921617, 2.07765], [2.920706, 2.921031, 10.328394], [2.830381, 2.93702, 18.587338], [1.468082, 1.450487, 4.188795], [1.460458, 1.460565, 12.394248], [1.512835, 1.406374, 20.75288], [4.390519, 1.465841, 4.076371], [4.381458, 1.460435, 12.393898], [4.411677, 1.490561, 20.528889], [1.451114, 4.374172, 4.189048], [1.460542, 4.381565, 12.394248], [1.459574, 4.38038, 20.781915], [4.376656, 4.389479, 4.076135], [4.381542, 4.381435, 12.393898], [4.334071, 4.426695, 20.589508], [-0.036807, 9.1e-05, 6.198848], [-0.000294, -3.1e-05, 14.459752], [2.958015, 2.921151, 6.197063], [2.921294, 2.920969, 14.459752], [3.090534, 2.829643, 22.687521], [-0.01769, 0.009799, -0.017578], [0.0, 0.0, 8.262715], [0.005985, -0.000869, 16.522788], [2.921, 2.921, 8.262715], [2.913344, 2.923017, 16.523509], [0.010468, -0.000276, 4.130934], [0.0, 0.0, 12.394073], [-0.010026, 0.003833, 20.648183], [2.911159, 2.921141, 4.132504], [2.921, 2.921, 12.394073], [2.932922, 2.921513, 20.651419], [2.927796, 0.001248, 2.085914], [2.921014, 0.000143, 10.328394], [2.92134, 0.003059, 18.588161], [-0.006325, 2.919071, 2.083402], [-1.4e-05, 2.921143, 10.328394], [-0.002457, 2.924594, 18.57613], [2.923617, -0.000349, 6.200362], [2.920986, -0.000143, 14.459752], [-0.002205, 2.920536, 6.200092], [1.4e-05, 2.920857, 14.459752], [0.011376, 2.937442, 22.666619], [1.286866, 1.650525, 24.635392], [1.29061, 1.640058, 32.57587], [1.28695, 1.63809, 40.709232], [4.210862, 1.281952, 24.985151], [4.198715, 1.28774, 33.195879], [4.192186, 1.280291, 41.327245], [4.336025, 1.414624, 0.13131], [1.716165, 4.605489, 24.496517], [1.640477, 4.550224, 32.578299], [1.640336, 4.549507, 40.710832], [4.580458, 4.178229, 24.991826], [4.548582, 4.197907, 33.198307], [4.550935, 4.190219, 41.329569], [4.424178, 4.34314, 0.1278], [0.391061, 0.027789, 26.801289], [0.426784, 0.090911, 34.928335], [0.412639, 0.089935, 43.062722], [2.543303, 3.039186, 26.791818], [2.495769, 3.006706, 34.921209], [2.500438, 3.007362, 43.047308], [1.300896, 1.617042, 29.100282], [1.303503, 1.614006, 37.261617], [1.265019, 1.646163, 45.362439], [4.222001, 1.292278, 28.508577], [4.224913, 1.301891, 36.647155], [4.195366, 1.273155, 44.814622], [1.619771, 4.533547, 29.137104], [1.613157, 4.53446, 37.25872], [1.6454, 4.56477, 45.35985], [4.550619, 4.206193, 28.541339], [4.534566, 4.222344, 36.644258], [4.555376, 4.194795, 44.815014], [5.603101, 5.858741, 22.679136], [5.412705, 5.753747, 30.849006], [5.411286, 5.745439, 38.977541], [5.494635, 5.779994, 47.11579], [3.343405, 2.817771, 30.855096], [3.3423, 2.829644, 38.984667], [3.25054, 2.858051, 47.110372], [0.036789, -0.025597, 24.762217], [-0.001404, -0.002018, 32.887089], [-0.005188, -0.005837, 41.018553], [2.914307, 2.905511, 24.766093], [2.919596, 2.918982, 32.887089], [2.919209, 2.915621, 41.015028], [2.939003, 2.933507, -0.019624], [-0.004509, -0.008003, 28.826782], [-0.001965, -0.002825, 36.952938], [0.006313, -0.013953, 45.088412], [2.930644, 2.922833, 28.826332], [2.919035, 2.918175, 36.952938], [2.900757, 2.906475, 45.074443], [2.947222, 5.70316, 26.756569], [2.953277, 5.692428, 34.92504], [2.946649, 5.683537, 43.064096], [5.829299, 2.770534, 26.794307], [5.807002, 2.772628, 34.925698], [5.805615, 2.762638, 43.066022], [2.942907, 0.044771, 22.615989], [2.886789, 0.146445, 30.847348], [2.884792, 0.143922, 38.980836], [2.909136, 0.086024, 47.145519], [0.034686, 3.062741, 30.843506], [0.031067, 3.063722, 38.980177], [-0.00798, 3.005728, 47.146166]]}}, "run_times": ["r²SCAN relaxation of a strained layer in the DFT code, 4 runs (20 atoms): 31 to 205 s each on 16 vCPUs (AMD EPYC, Intel Xeon).", "r²SCAN bands and permittivity of a strained layer in the DFT code, 2 runs (20 atoms): 57 to 210 s each on 16 vCPUs (AMD EPYC).", "r²SCAN, HSE06, dielectric-dependent hybrid and spin–orbit levels of a strained layer in the DFT code, 2 runs (20 atoms): 113 to 329 s each on 16 vCPUs (AMD EPYC, Intel Xeon).", "r²SCAN relaxation of the superlattice (120 atoms): 643 s on 16 vCPUs (Intel Xeon)."]}